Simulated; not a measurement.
{"molecule": "MnOCl", "what": "How chlorooxomanganese ionises, takes up an electron and breaks into ions, in the gas", "formula": "ClMnO", "about": "Each species is calculated as one molecule in vacuum, in its lowest form found. Molecules are chosen to fill series, and some have never been made.", "series": ["The ions of MOCl, in the gas", "The ions of Mn(O)X, in the gas", "The ions of MnOₙCl, in the gas", "The ions of MnOClₙ, in the gas", "Ions by the loss of O from MOCl, in the gas", "Ions by the loss of O from Mn(O)X, in the gas", "Ions by the loss of O from MnOₙCl, in the gas", "Ions by the loss of O from MnOClₙ, in the gas", "Ions by the loss of Cl from MOCl, in the gas", "Ions by the loss of X from Mn(O)X, in the gas", "Ions by the loss of Cl from MnOₙCl, in the gas"], "method": {"program": "PySCF 2.15.1, with density fitting. Our own code converges most of its orbitals, by direct minimisation, moves the atoms, and does some of its sums in a faster order.", "structures": "Relaxed in ωB97X-D3(BJ) and def2-TZVP (def2-SVP on C and H past 12 atoms), with core potentials beyond Kr, and with diffuse s and p functions for an anion. Differences of its forces gave the harmonic vibrations. Hirshfeld's charges and spins rest on spherical, spin-restricted Hartree–Fock atoms in their ground configurations, with fractional fillings.", "search": "A neutral's shapes, conformers and spins were searched with the learned potential OrbMol-v2, and then with DFT. Each ion was relaxed in its likely spins, first in def2-SVP, from the neutral's structure, from forms that the potential proposed and, with up to 8 atoms, from stretched and bent ones. It's the lowest form that any start reached, even if its bonds changed. Other isomers weren't searched for, and may lie lower.", "energies": "Differences of single points on those structures, with all electrons and scalar relativity (X2C), in x2c-TZVPPall with diffuse s, p and d functions (on H, x2c-TZVPall with a diffuse s). Each electronic state is the lowest found in ωB97X-D3(BJ), and the other methods start from it. Open shells are unrestricted, and so is a singlet where that was found to lower it. The main method is ωB97M-V, whose VV10 term is added after convergence, and B2GP-PLYP is a double hybrid. Each species has the spin that is lowest in ωB97M-V, unless all three other functionals put another lower. PBE0, and r²SCAN more so, tend to spread a hole or an extra electron too widely, which makes such ions too stable. An anion counts only if it holds its electron, in ωB97M-V and at its own structure, since the energy of one that doesn't depends on the basis.", "CCSD(T)": "On BHandHLYP's determinant of the same state, in x2c-QZVPPall with diffuse s to f functions (on H, x2c-TZVPPall with diffuse s and p). The empty orbitals are cut to the natural ones with fillings over about 10⁻⁴, and MP2 adds the rest. The valence is correlated, with the outer core of groups 1 to 12 and the filled d shell of groups 13 and 14. It isn't extrapolated to a complete basis.", "shared_terms": "Every method's value includes the same spin–orbit shift, from two-component X2C with Boettger's screening, in a split-valence basis, with 30% exact and 70% non-collinear Slater exchange, whose spin part is scaled where a transition metal's spin would otherwise change. In tests that scaling itself lowered a state by up to 0.14 eV (2% of an ionisation energy), and which states had it isn't recorded. The shift can also miss much of a degenerate level's lowering, which matters most in small radicals of heavy metals. Adiabatic values and thresholds are for 0 K, with the same unscaled zero-point energies. Vertical ones have none. An affinity is positive where the anion lies below the neutral.", "neutrals_whose_search_was_refined_in_PBE0-D3(BJ)_in_dft": ["MnCl"]}, "checks_against_measurements": ["On 24 measured vertical ionisation energies of transition metals' compounds (d⁰ and d¹⁰ halides and oxides, metallocenes and two carbonyls), ωB97M-V is off by a mean of 0.22 eV (2.3%), which passes the limit of 5% that was set beforehand, as do its trends. It had no case like this one, so this counts as unchecked.", "On 23 measured adiabatic ionisation energies of transition metals' compounds (small oxides, carbonyls, Cp compounds and three monofluorides), ωB97M-V is off by a mean of 0.22 eV (2.9%), which passes the limit of 5% that was set beforehand, as do its trends. It had no case like this one, so this counts as unchecked.", "On 36 measured adiabatic electron affinities of transition metals' compounds (mostly oxides and carbonyls, with only two halides), ωB97M-V is off by a mean of 0.20 eV (9.8%), which passes the limit of 12% that was set beforehand, as do its trends. It had no case like this one, so this counts as unchecked.", "On 14 measured vertical detachment energies (two thirds of them of metal halides' closed-shell anions), ωB97M-V is off by a mean of 0.13 eV (2.7%), but that is too few to judge. It gave no value for 1 more. Its mean signed error is -2.0%, and its largest is 0.22 eV. Its differences between related molecules are 17% off, and 5 of the 5 that are clearly not zero have the right sign. The other methods' mean errors are PBE0-D3(BJ) 11.1% on 14, r²SCAN-D4 15.0% on 14, B2GP-PLYP-D3(BJ) 5.4% on 14, CCSD(T) 1.2% on 14.", "On 16 measured thresholds of dissociative ionisation (of halomethanes, three hydrides and three carbonyls), ωB97M-V is off by a mean of 0.25 eV (2.1%), which passes the limit of 3% that was set beforehand, as do its trends. It had no case like this one, so this counts as unchecked.", "Vertical affinities and the other thresholds have no check of their own."], "check_of_the_search": "120 of these molecules, of up to 25 atoms, were drawn at random and calculated again from other starts, with twice the search. Of 63 main-group ones, 59 kept their ionisation energies and adiabatic affinity within 0.05 eV (about 0.5% of an ionisation energy), and in 1 a value changed by over 0.2 eV or only one search found the ion. Of 57 with a transition metal, 54 kept their ionisation energies and adiabatic affinity within 0.05 eV (about 0.5% of an ionisation energy), and in none a value changed by over 0.2 eV or only one search found the ion.", "check_in_a_second_code": "Psi4 1.11 repeated ωB97M-V's single points for 56 small molecules drawn at random, from its own first guess and with no search for the electronic state. Of 99 adiabatic ionisation energies and affinities, 88 agree within 0.02 eV (about 0.2% of an ionisation energy, or 1% of an affinity), and 9 differ by over 0.1 eV. In 8 of those Psi4's total energies are the higher, as they would be if it stopped in a higher state. The median difference is 0.3 meV. ", "doubts": ["Some of these results are doubtful; see the notes after them."], "ionisation": {"vertical_ionisation_energy": {"eV": {"ωB97M-V": 10.58, "PBE0-D3(BJ)": 10.33, "r²SCAN-D4": 10.01, "B2GP-PLYP-D3(BJ)": 10.72, "CCSD(T)": 10.57}, "agreement": "They agree on its sign, and span 0.71 eV (7% of ωB97M-V's).", "of_which_eV": {"spin–orbit": 0.0}}, "adiabatic_ionisation_energy": {"the_ion_is": "rearranged", "eV": {"ωB97M-V": 9.89, "PBE0-D3(BJ)": 9.96, "r²SCAN-D4": 10.16, "B2GP-PLYP-D3(BJ)": 9.89, "CCSD(T)": 9.97}, "agreement": "They agree on its sign, and span 0.27 eV (3% of ωB97M-V's).", "of_which_eV": {"zero-point": 0.02, "spin–orbit": 0.0}}, "the_ion's_relaxation_from_the_neutral's_structure_in_ωB97M-V_eV": -0.72, "the_orbital_that_is_emptied_in_ωB97M-V": {"percent_on": {"O 2p": 79, "Mn 3d": 13, "Cl 3p": 6}, "rms_radius_Å": 1.4, "without_that_electron_it_is_a": "quartet"}, "notes": ["MnOCl⁺ has 1 new O–Cl contact at a bonding distance (1.70 Å).", "A spectrum is unlikely to show the adiabatic value, since that form is so unlike the neutral, and a barrier may lie between them.", "In the search's def2-SVP, the lowest form with the neutral's bonds is a quartet 0.4 eV higher, which may not be a minimum."]}, "attachment": {"vertical_electron_affinity": {"eV": {"ωB97M-V": 2.45, "PBE0-D3(BJ)": 2.41, "r²SCAN-D4": 2.53, "B2GP-PLYP-D3(BJ)": 2.68, "CCSD(T)": 2.62}, "agreement": "They agree on its sign, and span 0.27 eV (11% of ωB97M-V's).", "of_which_eV": {"spin–orbit": 0.0}}, "adiabatic_electron_affinity": {"eV": {"ωB97M-V": 2.6, "PBE0-D3(BJ)": 2.57, "r²SCAN-D4": 2.71, "B2GP-PLYP-D3(BJ)": 2.81, "CCSD(T)": 2.75}, "agreement": "They agree on its sign, and span 0.24 eV (9% of ωB97M-V's).", "of_which_eV": {"zero-point": -0.01, "spin–orbit": 0.0}}, "anion's_vertical_detachment_energy": {"eV": {"ωB97M-V": 2.77, "PBE0-D3(BJ)": 2.74, "r²SCAN-D4": 2.81, "B2GP-PLYP-D3(BJ)": 3.04, "CCSD(T)": 2.9}, "agreement": "They agree on its sign, and span 0.30 eV (11% of ωB97M-V's).", "of_which_eV": {"spin–orbit": 0.0}}, "the_ion's_relaxation_from_the_neutral's_structure_in_ωB97M-V_eV": -0.16, "the_extra_electron's_orbital_in_the_relaxed_anion_in_ωB97M-V": {"percent_on": {"O 2p": 82, "Mn 3d": 10, "beyond the free atoms' filled and partly filled shells": 7}, "rms_radius_Å": 1.3, "without_that_electron_it_is_a": "quintet"}}, "breaking": {"a_threshold_is": "The least energy that an electron has to bring, for two parts at rest in their lowest forms. An ion can appear later than that, since no barrier or rate of breaking is calculated, and attachment happens only at the molecule's resonances, which aren't calculated either. A negative threshold means that the step gives out energy. To break a bond into neutrals or an ion pair, an electron usually has to excite the molecule first, which can take several eV more than the energy given. Only the breaks that are listed were calculated, and another, such as one within a ligand or the loss of H2 or HX, may need less.", "breaks": [{"parts": [{"species": "MnCl", "name": "manganese monochloride", "spins": {"MnCl": "septet", "MnCl⁺": "sextet", "MnCl⁻": "sextet"}, "in_ωB97M-V_eV": {"adiabatic ionisation energy": 7.76, "adiabatic electron affinity": 1.54}}, {"species": "O", "name": "oxygen atom", "spins": {"O": "triplet", "O⁺": "quartet", "O⁻": "doublet"}, "in_ωB97M-V_eV": {"adiabatic ionisation energy": 13.79, "adiabatic electron affinity": 1.47}}], "thresholds": [{"bond dissociation energy at 0 K": "MnOCl → MnCl + O", "eV": {"ωB97M-V": 4.04, "PBE0-D3(BJ)": 3.94, "r²SCAN-D4": 4.26, "B2GP-PLYP-D3(BJ)": 3.78, "CCSD(T)": 3.95}, "agreement": "They agree on its sign, and span 0.48 eV (12% of ωB97M-V's).", "of_which_eV": {"zero-point": -0.05, "spin–orbit": 0.0}}, {"dissociative ionisation": "e⁻ + MnOCl → MnCl⁺ + O + 2 e⁻", "eV": {"ωB97M-V": 11.8, "PBE0-D3(BJ)": 11.8, "r²SCAN-D4": 12.19, "B2GP-PLYP-D3(BJ)": 11.62, "CCSD(T)": 11.84}, "agreement": "They agree on its sign, and span 0.57 eV (5% of ωB97M-V's).", "of_which_eV": {"zero-point": -0.04, "spin–orbit": 0.0}, "dissociation_energy_of_MnOCl⁺_into_these_in_ωB97M-V_eV": 1.91}, {"dissociative ionisation": "e⁻ + MnOCl → MnCl + O⁺ + 2 e⁻", "eV": {"ωB97M-V": 17.83, "PBE0-D3(BJ)": 17.77, "r²SCAN-D4": 17.95, "B2GP-PLYP-D3(BJ)": 17.42, "CCSD(T)": 17.46}, "agreement": "They agree on its sign, and span 0.53 eV (3% of ωB97M-V's).", "of_which_eV": {"zero-point": -0.05, "spin–orbit": 0.0}, "dissociation_energy_of_MnOCl⁺_into_these_in_ωB97M-V_eV": 7.94}, {"dissociative attachment": "e⁻ + MnOCl → MnCl⁻ + O", "eV": {"ωB97M-V": 2.5, "PBE0-D3(BJ)": 2.73, "r²SCAN-D4": 3.15, "B2GP-PLYP-D3(BJ)": 2.41, "CCSD(T)": 2.54}, "agreement": "They agree on its sign, and span 0.74 eV (30% of ωB97M-V's).", "of_which_eV": {"zero-point": -0.06, "spin–orbit": 0.0}, "dissociation_energy_of_MnOCl⁻_into_these_in_ωB97M-V_eV": 5.1}, {"dissociative attachment": "e⁻ + MnOCl → MnCl + O⁻", "eV": {"ωB97M-V": 2.57, "PBE0-D3(BJ)": 2.57, "r²SCAN-D4": 2.77, "B2GP-PLYP-D3(BJ)": 2.4, "CCSD(T)": 2.56}, "agreement": "They agree on its sign, and span 0.37 eV (14% of ωB97M-V's).", "of_which_eV": {"zero-point": -0.05, "spin–orbit": 0.0}, "dissociation_energy_of_MnOCl⁻_into_these_in_ωB97M-V_eV": 5.17}, {"ion pair": "e⁻ + MnOCl → MnCl⁺ + O⁻ + e⁻", "eV": {"ωB97M-V": 10.33, "PBE0-D3(BJ)": 10.44, "r²SCAN-D4": 10.7, "B2GP-PLYP-D3(BJ)": 10.25, "CCSD(T)": 10.45}, "agreement": "They agree on its sign, and span 0.45 eV (4% of ωB97M-V's).", "of_which_eV": {"zero-point": -0.04, "spin–orbit": 0.0}}]}, {"parts": [{"species": "MnO", "name": "manganese monoxide", "spins": {"MnO": "sextet", "MnO⁺": "quintet", "MnO⁻": "quintet"}, "in_ωB97M-V_eV": {"adiabatic ionisation energy": 8.49, "adiabatic electron affinity": 1.48}}, {"species": "Cl", "name": "chlorine atom", "spins": {"Cl": "doublet", "Cl⁺": "triplet", "Cl⁻": "singlet"}, "in_ωB97M-V_eV": {"adiabatic ionisation energy": 12.99, "adiabatic electron affinity": 3.59}}], "thresholds": [{"bond dissociation energy at 0 K": "MnOCl → MnO + Cl", "eV": {"ωB97M-V": 3.87, "PBE0-D3(BJ)": 3.72, "r²SCAN-D4": 3.53, "B2GP-PLYP-D3(BJ)": 3.96, "CCSD(T)": 3.72}, "agreement": "They agree on its sign, and span 0.43 eV (11% of ωB97M-V's).", "of_which_eV": {"zero-point": -0.02, "spin–orbit": -0.04}}, {"dissociative ionisation": "e⁻ + MnOCl → MnO⁺ + Cl + 2 e⁻", "eV": {"ωB97M-V": 12.36, "PBE0-D3(BJ)": 12.35, "r²SCAN-D4": 12.49, "B2GP-PLYP-D3(BJ)": 12.29, "CCSD(T)": 12.38}, "agreement": "They agree on its sign, and span 0.20 eV (2% of ωB97M-V's).", "of_which_eV": {"zero-point": -0.03, "spin–orbit": -0.04}, "dissociation_energy_of_MnOCl⁺_into_these_in_ωB97M-V_eV": 2.47}, {"dissociative ionisation": "e⁻ + MnOCl → MnO + Cl⁺ + 2 e⁻", "eV": {"ωB97M-V": 16.86, "PBE0-D3(BJ)": 16.69, "r²SCAN-D4": 16.55, "B2GP-PLYP-D3(BJ)": 16.85, "CCSD(T)": 16.62}, "agreement": "They agree on its sign, and span 0.31 eV (2% of ωB97M-V's).", "of_which_eV": {"zero-point": -0.02, "spin–orbit": -0.01}, "dissociation_energy_of_MnOCl⁺_into_these_in_ωB97M-V_eV": 6.97}, {"dissociative attachment": "e⁻ + MnOCl → MnO⁻ + Cl", "eV": {"ωB97M-V": 2.39, "PBE0-D3(BJ)": 2.55, "r²SCAN-D4": 2.44, "B2GP-PLYP-D3(BJ)": 2.4, "CCSD(T)": 2.35}, "agreement": "They agree on its sign, and span 0.20 eV (8% of ωB97M-V's).", "of_which_eV": {"zero-point": -0.02, "spin–orbit": -0.04}, "dissociation_energy_of_MnOCl⁻_into_these_in_ωB97M-V_eV": 4.99}, {"dissociative attachment": "e⁻ + MnOCl → MnO + Cl⁻", "eV": {"ωB97M-V": 0.29, "PBE0-D3(BJ)": 0.2, "r²SCAN-D4": -0.05, "B2GP-PLYP-D3(BJ)": 0.46, "CCSD(T)": 0.19}, "agreement": "They leave its sign open, as one is within 0.05 eV of zero, and span 0.51 eV (176% of ωB97M-V's).", "of_which_eV": {"zero-point": -0.02, "spin–orbit": 0.0}, "dissociation_energy_of_MnOCl⁻_into_these_in_ωB97M-V_eV": 2.89}, {"ion pair": "e⁻ + MnOCl → MnO⁺ + Cl⁻ + e⁻", "eV": {"ωB97M-V": 8.77, "PBE0-D3(BJ)": 8.83, "r²SCAN-D4": 8.92, "B2GP-PLYP-D3(BJ)": 8.78, "CCSD(T)": 8.86}, "agreement": "They agree on its sign, and span 0.15 eV (2% of ωB97M-V's).", "of_which_eV": {"zero-point": -0.03, "spin–orbit": 0.0}}]}], "notes": ["In ωB97M-V the lowest dissociative ionisation here is e⁻ + MnOCl → MnCl⁺ + O + 2 e⁻, at 11.80 eV. It's the lowest in the other methods too.", "In ωB97M-V the lowest dissociative attachment here is e⁻ + MnOCl → MnO + Cl⁻, at 0.29 eV. It's the lowest in the other methods too."]}, "structures": [{"species": "MnOCl", "spin": "quintet", "⟨S²⟩_in_ωB97M-V": 6.78, "spins_relaxed": ["singlet", "triplet", "quintet"], "starts_relaxed": {"by the learned potential": 22, "by DFT": 15}, "in_ωB97X-D3(BJ)": {"parts": [{"part": "Mn", "count": 1, "Hirshfeld_charge_e": 0.59, "Hirshfeld_spin": 4.59}, {"part": "O", "count": 1, "distances_Å": {"Mn–O": 1.777}, "Hirshfeld_charge_e": -0.3, "Hirshfeld_spin": -0.69}, {"part": "Cl", "count": 1, "distances_Å": {"Mn–Cl": 2.186}, "Hirshfeld_charge_e": -0.29, "Hirshfeld_spin": 0.11}], "angles_degrees": {"Cl–Mn–O": [180]}, "zero_point_energy_eV": 0.074, "harmonic_wavenumbers_cm⁻¹": "79 108 392 607", "atoms_Å": "Mn 0.000 0.000 0.000; O 1.663 -0.152 0.610; Cl -2.045 0.187 -0.750"}}, {"species": "MnOCl⁺", "spin": "sextet", "⟨S²⟩_in_ωB97M-V": 8.76, "spins_relaxed": ["doublet", "quartet", "sextet"], "electronic_energies_of_other_low_spins_over_this_one_eV": {"quartet": {"ωB97M-V": 0.32, "PBE0-D3(BJ)": 0.12, "r²SCAN-D4": -0.55, "B2GP-PLYP-D3(BJ)": 0.58, "note": "This is a mixture of spins (⟨S²⟩ is 4.51 in ωB97M-V), so the pure quartet's gap may differ much."}}, "starts_relaxed": {"by the learned potential": 54, "by DFT": 17}, "in_ωB97X-D3(BJ)": {"parts": [{"part": "Mn", "count": 1, "Hirshfeld_charge_e": 1.02, "Hirshfeld_spin": 4.69}, {"part": "O", "count": 1, "distances_Å": {"Mn–O": 1.842}, "Hirshfeld_charge_e": -0.22, "Hirshfeld_spin": 0.18}, {"part": "Cl", "count": 1, "distances_Å": {"Mn–Cl": 2.404}, "Hirshfeld_charge_e": 0.2, "Hirshfeld_spin": 0.13}], "angles_degrees": {"Cl–Mn–O": [45]}, "zero_point_energy_eV": 0.098, "harmonic_wavenumbers_cm⁻¹": "208 636 730", "atoms_Å": "Mn 0.000 0.000 0.000; O -0.105 0.905 1.601; Cl -1.731 1.162 1.196"}}, {"species": "MnOCl⁻", "spin": "sextet", "⟨S²⟩_in_ωB97M-V": 8.77, "spins_relaxed": ["doublet", "quartet", "sextet"], "starts_relaxed": {"by the learned potential": 26, "by DFT": 9}, "in_ωB97X-D3(BJ)": {"parts": [{"part": "Mn", "count": 1, "Hirshfeld_charge_e": 0.15, "Hirshfeld_spin": 4.66}, {"part": "O", "count": 1, "distances_Å": {"Mn–O": 1.697}, "Hirshfeld_charge_e": -0.67, "Hirshfeld_spin": 0.24}, {"part": "Cl", "count": 1, "distances_Å": {"Mn–Cl": 2.323}, "Hirshfeld_charge_e": -0.47, "Hirshfeld_spin": 0.1}], "angles_degrees": {"Cl–Mn–O": [180]}, "zero_point_energy_eV": 0.084, "harmonic_wavenumbers_cm⁻¹": "113 115 309 826", "atoms_Å": "Mn 0.000 0.000 0.000; O 0.368 1.404 -0.879; Cl -0.505 -1.921 1.204"}}], "notes_on_the_results": {"doubts": ["ωB97M-V is 0.37 eV from CCSD(T) for e⁻ + MnOCl → MnCl + O⁺ + 2 e⁻, so the main value is unsure.", "In ωB97M-V, MnOCl is a mixture of spins (⟨S²⟩ is 6.78, against 6.00 for a pure quintet), and no energy is corrected for that.", "The methods disagree on the spin of MnOCl⁺: the quartet is lower in r²SCAN-D4, by up to 0.55 eV. The relaxed MnOCl⁺ is taken as the sextet in every method.", "In ωB97M-V, MnO⁺ is a mixture of spins (⟨S²⟩ is 6.81, against 6.00 for a pure quintet), and no energy is corrected for that.", "In the reference determinant of CCSD(T), MnO⁻ is a mixture of spins (⟨S²⟩ is 6.64, against 6.00 for a pure quintet), which makes CCSD(T) and B2GP-PLYP-D3(BJ) less sure.", "In ωB97M-V, MnOCl⁺ at the neutral's structure is a mixture of spins (⟨S²⟩ is 5.12, against 3.75 for a pure quartet), and no energy is corrected for that.", "In ωB97M-V, MnOCl at the anion's structure is a mixture of spins (⟨S²⟩ is 6.68, against 6.00 for a pure quintet), and no energy is corrected for that.", "In r²SCAN-D4 the adiabatic ionisation energy is above the vertical one, by up to 0.13 eV in electronic energy, which a method's own lowest structures and states couldn't give. These are single points on ωB97X-D3(BJ)'s, so at least one of the two values is poor there."]}, "run_times": ["search over shapes, conformers and spins, with the learned potential OrbMol-v2, 2 runs (2 to 3 atoms): 11 to 13 s each on 4 vCPUs (AMD EPYC).", "ωB97X-D3(BJ) relaxations of a neutral species, with its vibrations, and its single points in four functionals and with spin–orbit coupling, and its ions at that structure, its Hartree–Fock orbitals and its dipole in small fields, in PySCF, 5 runs (1 to 3 atoms): 20 to 375 s each on 4 vCPUs (AMD EPYC, Intel Xeon).", "CCSD(T) in a quadruple-zeta basis, in PySCF, 12 runs (2 to 3 atoms): 31 to 325 s each on 8 vCPUs (AMD EPYC, Intel Xeon).", "search over the ions' shapes, conformers and spins, with the learned potential OrbMol-v2 (3 atoms): 38 s on 4 vCPUs (AMD EPYC).", "ωB97X-D3(BJ) relaxations of a cation, with its vibrations, and its single points in four functionals and with spin–orbit coupling, in PySCF, 5 runs (1 to 3 atoms): 7 to 675 s each on 4 vCPUs (AMD EPYC).", "ωB97X-D3(BJ) relaxations of an anion, with its vibrations, and its single points in four functionals and with spin–orbit coupling, in PySCF, 5 runs (1 to 3 atoms): 10 to 318 s each on 4 vCPUs (AMD EPYC).", "CCSD(T) in a quadruple-zeta basis, in PySCF, 6 runs (1 atoms): 5 to 10 s each on 4 vCPUs (AMD EPYC)."]}